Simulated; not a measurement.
{"formula": "Tl6Ge2O7", "space_group": "P-3", "property": "spin–orbit splittings at the band edges", "method": {"name": "r²SCAN with spin–orbit coupling", "program": "dft", "known_error": "In our tests on 11 semiconductors with no atom heavier than tellurium, r²SCAN's split-off energies were typically 5% under the measured ones (in Carrier and Wei, arXiv:cond-mat/0403409), while its gaps are usually too narrow, and its spin splittings have had only one test against measurement (Sakano et al., arXiv:1205.3005)."}, "notes": ["The bands, and so the gap, were made self-consistent with spin–orbit coupling, with no atom moved.", "The crystal has an inversion, which with time reversal keeps every level twofold, so no band's spins are split.", "Coordinates of k are in the reciprocal axes of the conventional cell.", "The remaining notes are on the crystal's structure and ground state.", "The gap in r²SCAN is typically 20 to 30% too narrow, by our tests.", "With spin–orbit coupling a gap in r²SCAN is usually too narrow, so it needn't be nearer the real one than the gap without."], "caution": "The crystal's structure or ground state is in some doubt; see the notes after the results.", "values": {"r²SCAN_gap_without_the_coupling_eV": 1.84, "r²SCAN_gap_with_the_coupling_eV": 1.74, "valence_top_at": "near k = (0, 0, 0.33)", "conduction_bottom_at": "Γ", "valence_spin_splitting_meV": 0, "valence_spin_splitting_coefficient_α_eV_Å": 0, "conduction_spin_splitting_meV": 0, "conduction_spin_splitting_coefficient_α_eV_Å": 0}, "structure": {"cell": {"a": 9.958, "c": 8.15}, "sites": [["Tl", "6g", 0.0426, 0.3542, 0.1204], ["Tl", "6g", 0.0397, 0.3602, 0.6323], ["Ge", "2d", "1/3", "2/3", 0.4043], ["Ge", "2d", "1/3", "2/3", 0.8424], ["O", "2d", "1/3", "2/3", 0.6232], ["O", "6g", 0.1393, 0.5438, 0.8943], ["O", "6g", 0.1396, 0.5424, 0.3513]], "relaxed_in": "r²SCAN", "starting_structure": "a calculated one from the Materials Cloud three-dimensional crystals database, as copied in the data set Massive Atomic Diversity"}, "ground_state": {"method": "r²SCAN", "program": "dft", "energy_above_hull_meV_per_atom": 0, "magnetic_order": "none"}, "notes_on_the_results": {"notes": ["Without the coupling, neither edge is a threefold level that lies clear of the other bands, so no split-off energy is given.", "The remaining notes are on the crystal's structure and ground state.", "The ground state's band edges weren't searched for again with spin–orbit coupling, so its gap with that may be too wide."]}, "run_times": {"this_property": ["r²SCAN+SOC single point with band energies (30 atoms, 18 k-points, with a search for the band edges over many further k-points): 27 s on 16 vCPUs (AMD EPYC)."]}}